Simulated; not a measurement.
{"formula": "BaAu2", "space_group": "P6/mmm", "property": "Bader charges", "method": {"name": "r²SCAN, with Bader's analysis of the density", "program": "our DFT code", "known_error": "In our tests on over 100 crystals, our DFT code's and VASP's mean charges of an element differed by 0.01 e in the median, and by about 0.3 e at most, in perchlorates, where our DFT code's match a calculation with all the electrons."}, "notes": ["A Bader charge is not an oxidation state: in a salt it's usually smaller, and in an alloy it also counts how the atoms share the space.", "Our own script averages the atoms' charges, and gives any maximum of the density on a bond between two like atoms of a non-metal or metalloid to those atoms.", "Electrons between the atoms, as in an electride, count as an atom's unless the density has a maximum there.", "The values leave out spin–orbit coupling."], "values": {"mean_charges_e": {"Ba": 1.38, "Au": -0.69}, "mean_basin_volumes_Å3": {"Ba": 26.3, "Au": 29.4}}, "structure": {"cell": {"a": 4.841, "c": 4.196}, "sites": [["Ba", "1a", 0, 0, 0], ["Au", "2d", "1/3", "2/3", 0.5]], "relaxed_in": "r²SCAN", "starting_structure": "a measured one from the Crystallography Open Database"}, "ground_state": {"method": "r²SCAN", "program": "our DFT code", "energy_above_hull_meV_per_atom": 0, "magnetic_order": "none"}, "run_times": {"this_property": ["Our DFT code, r²SCAN single point with Bader charges (3 atoms, 3,136 k-points): 7 s on 4 vCPUs (AMD EPYC)."]}}